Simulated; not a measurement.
{"formula": "CaAg4In6", "space_group": "I-42m", "property": "relaxed structure and formation energy", "method": {"name": "r²SCAN", "program": "dft", "known_error": "On alloys and other crystals with few anions or none in our tests, it missed measured formation enthalpies by 0.05 eV per atom and volumes by 1.5% on average. Its competing phases and elements may have used any of our builds. Put on one zero, their energies agreed within 0.13 meV per atom in nine of ten, but about one magnetic run in fifty ended in another state."}, "notes": ["A learned potential took the relaxation's first steps, and DFT finished it. No distortion of lower symmetry was looked for, except any that an order of spins or orbitals brings, so the crystal may be unstable against one.", "The hull is built from a list of measured and predicted phases of these elements, in the same method. Most of those were relaxed by a learned potential and then loosely by DFT, which in a few left the potential's cell as it was.", "In our tests the cohesive energies of 22 transition metals missed by 0.4 eV per atom on average, and a compound carries its elements' errors in proportion.", "The states at the Fermi level are averaged over about 0.1 eV.", "A label such as In1 counts that element's sites, in the structure's order.", "The formation energy is relative to fcc Ca, fcc Ag and tetragonal In.", "Our list of phases has no other structure of this formula, so none was compared."], "values": {"formation_energy_eV_per_atom": -0.114, "energy_above_hull_meV_per_atom": 98, "cohesive_energy_eV_per_atom": 2.66, "band_gap_eV": 0.0, "states_at_fermi_level_per_eV_per_atom": 0.35, "unenhanced_sommerfeld_coefficient_mJ_per_K2_per_mol_of_atoms": 0.82, "density_g_per_cm3": 7.26, "volume_Å3_per_atom": 24.13, "magnetic_order": "none", "dimensions_of_bonding": 3, "is_polar": false, "nearest_neighbours_Å": {"Ag–In": 2.68, "Ca–Ag": 3.39}, "neighbours": {"Ca": "4 Ag at 3.39 Å and 12 In (4 at 3.51, 4 at 3.60 and 4 at 3.89 Å)", "Ag": "6 In at 2.68 to 2.91 Å, 2 Ag at 2.93 Å and 1 Ca at 3.39 Å", "In1": "4 Ag at 2.76 Å, 4 In at 3.40 Å and 2 Ca at 3.60 Å", "In2": "4 Ag (1 at 2.68, 1 at 2.89 and 2 at 2.91 Å), 3 In (2 at 3.40 and 1 at 3.67 Å) and 2 Ca at 3.51 and 3.89 Å [4 more In at 3.83 Å]"}, "lowest_mixture_of_other_formulas": [{"formula": "CaAg6In6", "space_group": "Immm", "share_of_atoms": 0.591, "formation_energy_eV_per_atom": -0.192, "structure_is_from": "Alexandria"}, {"formula": "AgIn2", "space_group": "Fm-3m", "share_of_atoms": 0.273, "formation_energy_eV_per_atom": -0.066, "structure_is_by_analogy": true}, {"formula": "CaIn2", "space_group": "P6_3/mmc", "share_of_atoms": 0.136, "formation_energy_eV_per_atom": -0.594, "structure_is_from": "the Materials Project"}], "energy_above_that_mixture_meV_per_atom": 98}, "structure": {"cell": {"a": 7.191, "c": 10.266}, "sites": [["Ca", "2a", 0, 0, 0], ["Ag", "8i", 0.1752, 0.1752, 0.4272], ["In", "4c", 0, 0.5, 0], ["In", "8i", 0.1802, 0.1802, 0.7084]], "relaxed_in": "r²SCAN", "before_relaxation": {"source": "a calculated one from the Alexandria database", "space_group": "I-42m", "cell": {"a": 7.267, "c": 10.415}, "sites": [["Ca", "2a", 0, 0, 0], ["Ag", "8i", 0.1754, 0.1754, 0.4289], ["In", "4c", 0, 0.5, 0], ["In", "8i", 0.1768, 0.1768, 0.7117]]}}, "notes_on_the_results": {"notes": ["The AgIn₂ in the mixture lies 19 meV per atom below a measured form, which is in space group I4/mcm (COD 1509415).", "No lower state came from starting with parallel spins."]}, "run_times": {"relaxation_and_ground_state": ["The learned potential PET-MAD, first guess at the structure, which DFT may not use (11 atoms): 12 s on 4 vCPUs (AMD EPYC).", "r²SCAN single point, 5 runs (11 atoms): from 15 s (5×5×5 k-mesh, light settings) to 37 s (7×7×7 k-mesh) on 4 vCPUs (Intel Xeon), summing to 2.3 min.", "r²SCAN relaxation (11 atoms, 5×5×5 k-mesh, 6 steps): 17 s on 16 vCPUs (Intel Xeon).", "r²SCAN single point with band energies (11 atoms, 200 k-points, bands at 94 k-points): 27 s on 16 vCPUs (Intel Xeon).", "Together these used 22 vCPU-minutes."]}}